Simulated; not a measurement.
{"formula": "Na4ScNp3S8", "space_group": "R-3m", "property": "orbital make-up of the electronic states", "method": {"name": "r²SCAN, with Löwdin's projections of the states", "program": "our DFT code", "known_error": "In our tests on 61 crystals, our DFT code and VASP agreed within 0.05 eV on a centre and 1 point on a share nine times in ten, but another choice of orbitals often changes a share by 10 to 60% of itself, and typically moves a centre by 0.1 eV, or by 0.3 for an early metal's d and 0.7 for a metal's p."}, "notes": ["Our DFT code projects the states on free atoms' orbitals, made orthogonal by Löwdin's method, and our own script averages over energy, so counts and shares are approximate.", "A shell's centre is the mean energy of the middle 80% of its filled states, over all its element's atoms, and its marks are the means around their 10% and 90% points. Its count includes its share of the bonds, so a formally empty shell has one too.", "In reality the 5f states of Np are much changed by spin–orbit coupling and by correlation, which are left out, so their figures are only a rough guide.", "The shares of the highest filled and the lowest empty state are means over any states that are degenerate with them. Those within 0.3 eV can differ, since a flatter band nearby can outweigh that state.", "The rest of the states lies in shells that aren't named, such as most elements' outer s, or in no orbital, as between the atoms. Most metals' empty p shells aren't projected on, so their neighbours' counts and shares take in part of that weight.", "The d shells of Sc and Np are wide enough to take in part of the neighbours' states, so their weight in the filled states can be too high.", "The remaining notes are on the crystal's structure and ground state.", "A partly filled 5f shell has several states in r²SCAN, and a calculation can end in one that is up to 0.1 eV per atom above the lowest, with another gap and another ranking of the magnetic orders.", "The ground state's moments on neptunium are the spins alone, without the orbital moments that spin–orbit coupling brings. The real moments on neptunium, and their order, may be quite different, or they may vanish.", "r²SCAN puts the filled 5f levels of neptunium too high and the empty ones too low, so the real gap may be much wider than r²SCAN's.", "The ground state's two gaps alone don't show whether spin–orbit coupling has inverted the bands.", "With spin–orbit coupling a gap in r²SCAN is usually too narrow, unless the bands are inverted, so it needn't be nearer the real one than the gap without.", "r²SCAN can choose the wrong magnetic order, or give one to a crystal that really has none."], "caution": "The crystal's structure or ground state is in some doubt; see the notes after the results.", "values": {"filled_shells": {"Sc 3d": {"electrons_per_atom": 1.5, "centre_eV": null, "lower_mark_eV": null, "upper_mark_eV": -2.0}, "Np 6d": {"electrons_per_atom": 2.0, "centre_eV": null, "lower_mark_eV": null, "upper_mark_eV": -2.6}, "Np 5f": {"electrons_per_atom": 4.2, "centre_eV": -0.78, "lower_mark_eV": -2.4, "upper_mark_eV": -0.4}, "S 3p": {"electrons_per_atom": 4.8, "centre_eV": -3.49, "lower_mark_eV": -4.7, "upper_mark_eV": -2.5}}, "shares_within_0.3_eV_of_the_valence_band_top_percent": {"Np 5f": 78, "S 3p": 16, "Np 6d": 3, "Sc 3d": 1, "the rest": 1}, "shares_within_0.3_eV_of_the_conduction_band_bottom_percent": {"Np 6d": 46, "Sc 3d": 29, "S 3p": 11, "Np 5f": 5, "the rest": 9}, "shares_of_the_highest_filled_state_percent": {"Np 5f": 76, "S 3p": 23, "the rest": 1}, "shares_of_the_lowest_empty_state_percent": {"Np 6d": 50, "Sc 3d": 30, "S 3p": 11, "the rest": 9}, "other_spins_edge_below_the_valence_band_top_eV": 2.23, "other_spins_edge_above_the_conduction_band_bottom_eV": 0.39, "top_and_bottom_have_opposite_spins": false}, "structure": {"cell": {"a": 8.046, "c": 19.771}, "sites": [["Na", "3a", 0, 0, 0], ["Na", "9e", 0.5, 0, 0], ["Sc", "3b", 0, 0, 0.5], ["Np", "9d", 0.5, 0, 0.5], ["S", "6c", 0, 0, 0.2448], ["S", "18h", 0.1582, 0.8418, 0.5753]], "relaxed_in": "r²SCAN", "starting_structure": "a calculated one from the Alexandria database"}, "ground_state": {"method": "r²SCAN", "program": "our DFT code", "energy_above_hull_meV_per_atom": 14, "magnetic_order": "ferromagnetic", "kind_of_order_is_decided_in_this_method": false}, "notes_on_the_results": {"notes": ["Part of Sc 3d lies far down, among the s bands, which pull its lower mark down to −9.1 eV, and can pull its centre too, which comes out at −3.74 eV, so neither is given as a value.", "Part of Np 6d lies far down, among the s bands, which pull its lower mark down to −13.2 eV, and can pull its centre too, which comes out at −5.20 eV, so neither is given as a value.", "Energies are from the valence-band top, and states are counted down to −12 eV, or −17 for Sc 3d, Np 6d and S 3p. A shell may have gaps between its marks, so its centre is a mean and needn't be a level. Weight in a distant band can pull a mark far out, and the centre too.", "The remaining notes are on the crystal's structure and ground state.", "The magnetic order is undecided, since the lowest states are too close to rank with confidence.", "The gap depends on the order: in r²SCAN and on the same k-points, another state, with opposed spins and no net moment, has a gap that is 0.12 eV wider."]}, "run_times": {"this_property": ["Our DFT code, r²SCAN single point with density of states (16 atoms, 5×5×5 k-mesh, 9×9×9 k-mesh for the density of states, spin-polarised): 2.3 min on 16 vCPUs (Intel Xeon)."]}}